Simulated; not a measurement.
{"formula": "CsAg3Se2", "space_group": "C2/m", "property": "band gap under pressure", "method": {"name": "r²SCAN+rVV10, from cells of slightly less and more volume with the shape and atoms relaxed, at 0 K", "program": "dft", "known_error": "In our tests of r²SCAN on nine mostly stiff crystals without moments, the gap's dE/d ln V was on average 1.0 eV from the measured one and its dE/dP 7 meV per GPa, though a soft crystal's error per GPa can be many times that."}, "notes": ["The remaining notes are on the crystal's structure and ground state.", "r²SCAN+rVV10 puts Cu's and Ag's filled d levels too high, so such a compound's gap is typically 0.6 to 1.1 eV too narrow, and can close."], "caution": "Some of these results are doubtful; see the notes after them.", "structure": {"cell": {"a": 16.583, "b": 4.377, "c": 9.137, "beta": 112.23}, "sites": [["Cs", "4i", 0.138, 0, 0.0459], ["Ag", "4i", 0.0573, 0, 0.4051], ["Ag", "4i", 0.3112, 0, 0.5573], ["Ag", "4i", 0.4128, 0, 0.3638], ["Se", "4i", 0.1948, 0, 0.6879], ["Se", "4i", 0.4767, 0, 0.776]], "relaxed_in": "r²SCAN+rVV10", "starting_structure": "a measured one from the Crystallography Open Database"}, "values": {"gap_slope_with_pressure_meV_per_GPa": 11.2, "gap_slope_with_log_volume_eV": -0.4, "least_direct_gap_slope_with_log_volume_eV": -0.63, "hydrostatic_bulk_modulus_GPa": 35.8}, "ground_state": {"method": "r²SCAN+rVV10", "program": "dft", "energy_above_hull_meV_per_atom": 0, "band_gap_eV": 0.48, "magnetic_order": "none"}, "notes_on_the_results": {"notes": ["With 2% less and more volume (steps of 0.02 in ln V), and the shape and atoms relaxed, the pressure changes by +0.76 and −0.67 GPa, which is a bulk modulus of 35.8 GPa. Each 1% of volume changes a by 0.26%, b by 0.30% and c by 0.43%, and the angles too.", "The r²SCAN+rVV10 gap changes by +8 meV when squeezed and by −8 meV when stretched, so dE/d ln V is −0.40 eV and dE/dP is 11.2 meV per GPa.", "The least direct gap changes by +13 meV when squeezed and by −13 meV when stretched, so its dE/d ln V is −0.63 eV and its dE/dP is 17.7 meV per GPa.", "A slope of under 1 eV in the volume is within the method's error, so even its sign is unsure."]}, "run_times": {"this_property": ["r²SCAN+rVV10 relaxation in a fixed cell, 7 runs (12 atoms, 144 k-points): from 20 s (2 steps) to 39 s (4 steps) on 16 vCPUs (Intel Xeon), summing to 3.3 min.", "r²SCAN+rVV10 single point with band energies, 3 runs (12 atoms, 80 k-points): from 14 s to 16 s (both of those: bands at 46 k-points) on 16 vCPUs (Intel Xeon), summing to 44 s.", "Together these used 65 vCPU-minutes."]}}